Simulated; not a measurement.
{"formula": "Cd8Te7Se", "space_group": "F-43m", "property": "core-level binding energy in X-ray photoemission", "of": {"line": "Te 3d5/2"}, "method": {"name": "HSE06 without the valence electrons' spin–orbit coupling, with a core electron taken out of one atom in a supercell of 64 atoms, and the valence electrons relaxed (ΔSCF)", "program": "dft", "known_error": "In our tests without moments, this calculation in HSE06 put 15 measured lines of elements past Ti too low by 0.4 to 2.8 eV, so only differences between one element's crystals should be set against measurements."}, "notes": ["The hole leaves the supercell charged. The DFT code adds 0.21 eV for its periodic images, with the electrons' permittivity of 7.4 that it gives in r²SCAN.", "Counted from the valence band's top, an energy tells as much of that top as of the atom's charge, and a spectrum that is counted from the Fermi level would lie higher.", "If the valence band's top is mainly of the p states of Te, spin–orbit coupling would raise it, and the energy with it, by tenths of an eV.", "The sites of Te are numbered as the structure lists them, and a value without a site is the mean over its atoms.", "The energies are the calculation's own, with no measured line to set their scale. In the supercell, the DFT code's search for a lower state of the electrons was off. Satellites, vibrations and surfaces are left out.", "The remaining notes are on the crystal's structure and ground state.", "Without spin–orbit coupling, a narrow gap in r²SCAN+rVV10 of a compound of Sb, Te, Hg or Tl can be too wide as well as too narrow.", "With spin–orbit coupling a gap in r²SCAN+rVV10 is usually too narrow, so it needn't be nearer the real one than the gap without."], "caution": "The crystal's structure or ground state is in some doubt; see the notes after the results.", "values": {"binding_energy_from_the_valence_band_top_eV": 568.8, "binding_energy_from_the_valence_band_top_by_site_eV": {"Te1": 568.75, "Te2": 568.81}, "counted_from": "the valence band's top"}, "structure": {"cell": {"a": 12.931}, "sites": [["Cd", "16e", 0.1254, 0.1254, 0.1254], ["Cd", "16e", 0.6201, 0.6201, 0.6201], ["Te", "4a", 0, 0, 0], ["Te", "24g", 0.5011, 0.25, 0.25], ["Se", "4b", 0.5, 0.5, 0.5]], "relaxed_in": "r²SCAN+rVV10", "starting_structure": "an ordered model of a disordered alloy, made by putting other elements into a structure from the Materials Project or the Crystallography Open Database and relaxing it with the learned potential PET-OMat"}, "ground_state": {"method": "r²SCAN+rVV10", "program": "dft", "energy_above_hull_meV_per_atom": 7, "magnetic_order": "none"}, "notes_on_the_results": {"notes": ["The same calculation in plain r²SCAN gives a mean of 571.73 eV. Part of that difference is the core's own, and alike in all of the element's crystals.", "The remaining notes are on the crystal's structure and ground state.", "The ground state's band edges weren't searched for again with spin–orbit coupling, so its gap with that may be too wide."]}, "run_times": {"this_property": ["HSE06 single point (16 atoms, 16 k-points): 26 s on 16 vCPUs (AMD EPYC).", "r²SCAN DFPT permittivity and Born charges with their ground state (16 atoms, 4×4×4 k-mesh, 6×6×6 k-mesh for the density and further k-points of its own for the field's response): 2.4 min on 16 vCPUs (AMD EPYC).", "pydefect, image-charge correction: 2 s on 4 vCPUs (AMD EPYC).", "HSE06 ΔSCF core-level binding energy from a ground state and a spin-polarised core-hole run, 2 runs (64 atoms, 4 k-points): 19 min to 1.7 h each on 32 vCPUs.", "r²SCAN+rVV10 single point (16 atoms, 16 k-points): 8 s on 4 vCPUs (AMD EPYC).", "r²SCAN single point (16 atoms, 16 k-points): 22 s on 4 vCPUs (Intel Xeon).", "r²SCAN ΔSCF core-level binding energy from a ground state and a spin-polarised core-hole run, 2 runs (64 atoms, 4 k-points): 2.1 to 3.0 min each on 16 vCPUs (AMD EPYC).", "Together these used 67 vCPU-hours."]}}